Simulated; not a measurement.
{"formula": "Au7Ge", "space_group": "Fm-3m", "property": "orbital make-up of the electronic states", "method": {"name": "r²SCAN, with Löwdin's projections of the states", "program": "our DFT code", "known_error": "In our tests on 61 crystals, our DFT code and VASP agreed within 0.05 eV on a centre and 1 point on a share nine times in ten, but another choice of orbitals often changes a share by 10 to 60% of itself, and typically moves a centre by 0.1 eV, or by 0.3 for an early metal's d and 0.7 for a metal's p."}, "notes": ["Our DFT code projects the states on free atoms' orbitals, made orthogonal by Löwdin's method, and our own script averages over energy, so counts and shares are approximate.", "A shell's centre is the mean energy of the middle 80% of its filled states, over all its element's atoms, and its marks are the means around their 10% and 90% points. Its count includes its share of the bonds, so a formally empty shell has one too.", "Energies are from the Fermi level, and states are counted down to −12 eV, or −17 for Ge 4s and Ge 4p. A shell may have gaps between its marks, so its centre is a mean and needn't be a level. Weight in a distant band can pull a mark far out, and the centre too.", "Densities of states are of both spins, and are converged to about 5%, except beside narrow peaks and in dips. Those at the Fermi level are averaged over about 0.1 eV, so beside a steep edge they take in its tail.", "These states are calculated without spin–orbit coupling, which would split Au 5d."], "caution": "Some of these results are doubtful; see the notes after them.", "structure": {"cell": {"a": 8.267}, "sites": [["Au", "4a", 0, 0, 0], ["Au", "24d", 0, 0.25, 0.25], ["Ge", "4b", 0.5, 0.5, 0.5]], "relaxed_in": "r²SCAN", "starting_structure": "a calculated one from the Alexandria database"}, "values": {"filled_shells": {"Au 5d": {"electrons_per_atom": 9.7, "centre_eV": -4.44, "lower_mark_eV": -6.4, "upper_mark_eV": -2.5}, "Ge 4s": {"electrons_per_atom": 1.8, "centre_eV": -8.16, "lower_mark_eV": -10.6, "upper_mark_eV": -1.9}, "Ge 4p": {"electrons_per_atom": 2.8, "centre_eV": -4.21, "lower_mark_eV": -7.4, "upper_mark_eV": -0.6}}, "states_at_the_fermi_level_per_eV_per_atom": 0.25, "mean_states_per_eV_per_atom_in_ranges_from_the_fermi_level": {"−1.5 to 0 eV": 0.32, "−0.3 to 0 eV": 0.22, "0 to 0.3 eV": 0.32, "0 to 1.5 eV": 0.31}, "shares_at_the_fermi_level_percent": {"Au 5d": 27, "Ge 4p": 25, "Ge 4s": 3, "the rest": 45}, "states_at_the_fermi_level_per_eV_per_atom_of_its_element": {"Au 5d": 0.077, "Ge 4s": 0.065, "Ge 4p": 0.5}}, "ground_state": {"method": "r²SCAN", "program": "our DFT code", "energy_above_hull_meV_per_atom": 82, "magnetic_order": "none"}, "notes_on_the_results": {"notes": ["Within 1.5 eV of the Fermi level the density of states, per eV and atom and averaged over about 0.1 eV, is highest (0.55) at −0.60 eV. It stays above half of that from −1.03 to −0.38 eV. Within 1.5 eV of the Fermi level it is lowest (0.18) at −0.25 eV.", "The rest of the states lies in shells that aren't named, such as most elements' outer s, or in no orbital, as between the atoms. At the Fermi level it is so large that the named shells are a poor description. Most metals' empty p shells aren't projected on, so their neighbours' counts and shares take in part of that weight."]}, "run_times": {"this_property": ["Our DFT code, r²SCAN single point with density of states (8 atoms, 8×8×8 k-mesh, 14×14×14 k-mesh for the density of states): 26 s on 4 vCPUs (AMD EPYC)."]}}